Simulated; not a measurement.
{"formula": "Al2CO", "space_group": "Pna2_1", "property": "piezoelectric response", "method": {"name": "r²SCAN, from the Berry phases and stresses of strained cells, the Born charges and the vibrations at Γ, at 0 K", "program": "dft", "known_error": "In our tests of r²SCAN on three crystals like wurtzite, d₃₃ was 2 to 20% from the measured one, and a soft crystal's coefficients, or those whose electrons' and atoms' parts largely cancel, can be much further off."}, "notes": ["The coefficients are the independent ones of one domain, in Voigt's notation, with x along a and y in the plane of a and b. e is for a held strain, and d for a free crystal. Both change sign in the inverted crystal.", "The remaining notes are on the crystal's structure and ground state.", "The gap in r²SCAN is typically 20 to 30% too narrow, by our tests."], "values": {"largest_longitudinal_e_C_per_m2": 1.46, "largest_longitudinal_d_pC_per_N": 7.0, "largest_shear_d_pC_per_N": 7.8, "size_of_hydrostatic_d_pC_per_N": 2.1, "largest_longitudinal_g_mV_m_per_N": 61.3, "largest_thickness_coupling_k2_percent": 7.0, "largest_shear_thickness_coupling_k2_percent": 5.5, "largest_clamped_film_e31f_C_per_m2": 0.86, "largest_harvesting_figure_GPa": 6.7, "e_C_per_m2": {"e15": -0.07, "e24": -0.27, "e31": -0.28, "e32": -0.43, "e33": 1.46}, "d_pC_per_N": {"d15": -0.7, "d24": -3.0, "d31": -2.5, "d32": -2.4, "d33": 7.0}, "elastic_constants_GPa": {"C11": 321, "C12": 100, "C13": 110, "C22": 312, "C23": 81.5, "C33": 277, "C44": 87.4, "C55": 93.7, "C66": 77.9}}, "structure": {"cell": {"a": 5.603, "b": 6.259, "c": 5.073}, "sites": [["Al", "4a", 0.0771, 0.1336, 0], ["Al", "4a", 0.0805, 0.618, 0.0049], ["C", "4a", 0.1015, 0.6236, 0.3842], ["O", "4a", 0.0795, 0.1239, 0.3819]], "relaxed_in": "r²SCAN", "starting_structure": "a calculated one from the Alexandria database"}, "ground_state": {"method": "r²SCAN", "program": "dft", "energy_above_hull_meV_per_atom": 82, "magnetic_order": "none"}, "notes_on_the_results": {"notes": ["The longitudinal e is largest in size along c, at +1.46 C/m². Of that, −0.39 comes from the electrons with the atoms held, and +1.85 from the atoms' shifts.", "A plate's most nearly longitudinal thickness vibration has a coupling k² of up to 7.0%, with the plate's normal along c. Along it, the static permittivity with the cell held is 11.5, and the stiffness against stretching is 277 GPa. A shear thickness vibration's k² is up to 5.5%, with the normal along (x, y, z) = (0.00, 0.57, 0.82). Its motion is along (x, y, z) = (0.00, 0.83, −0.56), with an e of 0.77 C/m² in size and a stiffness at zero field of 104 GPa. The static permittivity along that normal is 11.0.", "In a film that its substrate holds in the plane, the transverse coefficient e₃₁,f, which is the charge on its faces for a stretch in the plane, is up to 0.86 C/m² in size, with the film's normal along c. With that normal, e₃₁,f is −0.86 C/m² for a stretch along (x, y, z) = (1.00, 0.00, 0.00), against −0.85 for one across that. Of the −0.86, +0.47 comes from the electrons with the atoms held, and −1.33 from the atoms' shifts, to which the vibration at 722 cm⁻¹ (83% C and 15% Al, by kinetic energy) gives −0.80. The harvesting figure e₃₁,f²/ε is up to 6.7 GPa, with the normal along c, where the film's relative permittivity is 12.4.", "In size, the largest longitudinal d is 7.0 pC/N, along c. The largest voltage coefficient g of a plate with electrodes on its faces, which is d over the free crystal's permittivity, both along its normal, is 61.3 mV m/N, along c. The largest shear coefficient of any cut is 7.8 pC/N in size, with the field along (x, y, z) = (0.00, 0.54, 0.84), and the shear in a plane that contains the field. The hydrostatic coefficient, which is the polarisation that an equal pressure on all sides gives, is 2.1 pC/N in size. For a field along the polar axis, in whichever sense gives the larger result, the least of the three principal strain coefficients is −2.5 pC/N."]}, "run_times": {"this_property": ["r²SCAN DFPT Γ-point phonons, permittivity and Born charges with their ground state (16 atoms, 54 k-points, further k-points of its own for the field's response): 21 s on 16 vCPUs (AMD EPYC).", "r²SCAN single point with Berry-phase polarisation, 7 runs (16 atoms, 100 k-points): 10 to 17 s each on 4 vCPUs (AMD EPYC), summing to 1.8 min.", "Together these used 13 vCPU-minutes."]}}